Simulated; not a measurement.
{"formula": "Sc2AsSe", "space_group": "P6_3/mmc", "property": "surface energy and work function", "of": {"face": "(1 0 -1 0)", "termination": "Se (out of Sc2Se), with 2 Sc (out of Sc2Se) at 1.11 Å and 2 As at 2.22 Å beneath it as cut"}, "method": {"name": "r²SCAN on a slab", "program": "dft", "known_error": "In our r²SCAN tests, work functions were 0.2 eV too low on average and up to 0.7 (37 faces of 16 crystals), and five elements' mean surface energies within 21% of measurement; compounds' are untested."}, "notes": ["The surface stress is rough: in our test on one face of a metal, it went from 0.8 to 1.9 N/m with the mesh and the thickness.", "The cut isn't flat, but goes round some atoms.", "The cut breaks 8.1 Sc–As (2.67 Å) and 8.1 Sc–Se (2.82 Å) bonds per nm², for the two new faces together.", "The slab is bare and stoichiometric. A learned potential (PET-OMat) chose its cut and starting positions, from which r²SCAN relaxed it. A reconstruction may have been missed, and no other thickness was tried."], "structure": {"cell": {"a": 3.843, "c": 12.899}, "sites": [["Sc", "4f", "1/3", "2/3", 0.6156], ["As", "2a", 0, 0, 0], ["Se", "2c", "1/3", "2/3", 0.25]], "relaxed_in": "r²SCAN", "starting_structure": "a calculated one from the Alexandria database", "slab": {"atoms": 32, "thickness_A": 13.3, "surface_cell": {"a": 3.84, "b": 12.9, "gamma": 90.0}}}, "values": {"surface_energy_J_per_m2": 0.9, "work_function_eV": 3.66, "tensile_surface_stress_averaged_over_directions_N_per_m": 0.6, "outer_atoms_move_out_from_slab_middle_A": {"Se": -0.15}}, "ground_state": {"method": "r²SCAN", "program": "dft", "energy_above_hull_meV_per_atom": 0, "magnetic_order": "none"}, "run_times": {"this_property": ["The learned potential PET-OMat, first guess at the structure, which DFT may not use (8 atoms): 8 s on 4 vCPUs (AMD EPYC).", "The learned potential PET-OMat, screening and relaxations of candidate slabs, 3 runs (at most 112 atoms): from 29 s (1 face) to 2.8 min (13 faces) on 16 vCPUs (AMD EPYC), summing to 4.3 min.", "r²SCAN relaxation in a fixed cell (32 atoms, 30 k-points, cell with vacuum, 4 steps): 1.9 min on 4 vCPUs (Intel Xeon 6975P-C).", "r²SCAN single point, 3 runs: from 81 s (8 atoms, 1,500 k-points) to 2.5 min (32 atoms, 75 k-points, cell with vacuum) on 4 vCPUs (Intel Xeon), summing to 5.9 min.", "r²SCAN relaxation in a fixed cell (16 atoms, 60 k-points, cell with vacuum, 5 steps): 58 s on 4 vCPUs (AMD EPYC 9R45).", "r²SCAN relaxation in a fixed cell (32 atoms, 30 k-points, cell with vacuum, 4 steps): 83 s on 16 vCPUs (AMD EPYC).", "r²SCAN single point, 2 runs (cell with vacuum): 41 s (16 atoms, 135 k-points) and 3.3 min (32 atoms, 75 k-points) on 4 vCPUs (AMD EPYC 9R45).", "r²SCAN single point (16 atoms, 810 k-points): 28 s on 16 vCPUs (AMD EPYC).", "Together these used 2.5 vCPU-hours.", "These runs were for 3 cuts of its faces together."]}}